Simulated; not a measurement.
{"formula": "LuCo3B2", "space_group": "P6/mmm", "property": "relaxed structure and ground state", "method": {"name": "revPBE+D3", "program": "dft", "in_general": "The crystal is relaxed with density functional theory in a plane-wave PAW code, using revPBE+D3, with spin. That is revPBE, a GGA functional, with the D3(BJ) correction for dispersion forces. DFT starts from a learned potential's guess (PET-MAD or PET-OMat) where that lies near the starting structure, and from the starting structure too where the guess goes far. A few collinear magnetic orders are tried wherever a moment survives, and the relaxation keeps the starting symmetry unless such an order lowers it. All this is at 0 K, for perfectly ordered crystals, without zero-point energy, spin–orbit coupling or a Hubbard U."}, "values": {"volume_Å3_per_atom": 10.26, "density_g_per_cm3": 10.07, "formation_energy_eV_per_atom": -0.583, "band_gap_eV": 0.0, "magnetic_order": "none"}, "structure": {"cell": {"a": 4.894, "c": 2.968}, "sites": [["Lu", "1a", 0, 0, 0], ["Co", "3g", 0.5, 0, 0.5], ["B", "2c", "1/3", "2/3", 0]], "relaxed_in": "revPBE+D3", "starting_structure": "a measured one from the Crystallography Open Database", "before_relaxation": {"space_group": "P6/mmm", "cell": {"a": 4.959, "c": 3.035}, "sites": [["Lu", "1a", 0, 0, 0], ["Co", "3g", 0.5, 0, 0.5], ["B", "2c", "1/3", "2/3", 0]]}}, "measured": ["Measured at an unlisted temperature: a = 4.959 Å and c = 3.035 Å (Dopovidi Akademii Nauk Ukrains'koi RSR, Seriya A: Fiziko-Tekhnichni ta Matematichni Nauki, page 939, 1969; COD 1510620). The relaxed volume is 4.8% smaller."], "notes_on_the_results": {"notes": ["Relaxed LuCo₃B₂: space group P6/mmm, 6 atoms in the primitive cell, 10.26 Å³ per atom, 10.07 g/cm³", "Neighbours: Lu has 6 B at 2.83 Å, 12 Co at 2.86 Å and 2 Lu at 2.97 Å. Co has 4 B at 2.05 Å, 4 Co at 2.45 Å and 4 Lu at 2.86 Å. B has 6 Co at 2.05 Å and 3 Lu at 2.83 Å [BCo₆Lu₃ tricapped trigonal prism].", "Formation energy: −0.583 eV per atom, from hcp Lu (space group P6_3/mmc), ferromagnetic hcp Co (space group P6_3/mmc) and α-rhombohedral B (space group R-3m).", "Magnetism: no moments. No lower state came from starting with parallel or opposed spins.", "Band gap (revPBE+D3): none, so it is a metal. The density of states at the Fermi level, averaged over about 0.1 eV, is 0.48 per eV per atom."]}, "run_times": {"this_calculation": ["revPBE+D3 single point, 12 runs: from 3 s (6 atoms, 200 k-points, spin-polarised) to 29 s (12 atoms, 384 k-points, spin-polarised, light settings) on 4 vCPUs, summing to 1.7 min.", "revPBE+D3 relaxation, 2 runs (6 atoms): 8 s (768 k-points, 6 steps) and 8 s (1,700 k-points, 5 steps) on 4 vCPUs (AMD EPYC).", "revPBE+D3 single point with band energies (6 atoms, 832 k-points, bands at 296 k-points): 7 s on 4 vCPUs (AMD EPYC).", "s-dftd3, D3 dispersion energies at several volumes (6 atoms): 1 s on 4 vCPUs (Intel Xeon).", "Together these used 8.5 vCPU-minutes."]}}